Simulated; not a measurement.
{"formula": "Ti4CN3", "space_group": "Pm-3m", "property": "Bader charges", "method": {"name": "r²SCAN, with Bader's analysis of the density", "program": "our DFT code", "known_error": "In our tests on over 100 crystals, our DFT code's and VASP's mean charges of an element differed by 0.01 e in the median, and by about 0.3 e at most, in perchlorates, where our DFT code's match a calculation with all the electrons."}, "notes": ["A Bader charge is not an oxidation state: in a salt it's usually smaller, and in an alloy it also counts how the atoms share the space.", "Our own script averages the atoms' charges, and gives any maximum of the density on a bond between two like atoms of a non-metal or metalloid to those atoms.", "Electrons between the atoms, as in an electride, count as an atom's unless the density has a maximum there."], "structure": {"cell": {"a": 4.254}, "sites": [["Ti", "1a", 0, 0, 0], ["Ti", "3c", 0, 0.5, 0.5], ["C", "1b", 0.5, 0.5, 0.5], ["N", "3d", 0.5, 0, 0]], "relaxed_in": "r²SCAN", "starting_structure": "an ordered model of a disordered alloy, made by putting other elements into a structure from the Materials Project or the Crystallography Open Database and relaxing it with the learned potential PET-OMat"}, "values": {"mean_charges_e": {"Ti": 1.83, "C": -1.92, "N": -1.81}, "mean_basin_volumes_Å3": {"Ti": 7.7, "C": 12.3, "N": 11.3}}, "ground_state": {"method": "r²SCAN", "program": "our DFT code", "energy_above_hull_meV_per_atom": 5, "magnetic_order": "none"}, "run_times": {"this_property": ["Our DFT code, r²SCAN single point with Bader charges (8 atoms, 1,024 k-points): 7 s on 4 vCPUs (AMD EPYC)."]}}